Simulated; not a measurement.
{"formula": "BaNiIr2", "space_group": "R-3m", "property": "Bader charges", "method": {"name": "r²SCAN, with Bader's analysis of the density", "program": "our DFT code", "known_error": "In our tests on over 100 crystals, our DFT code's and VASP's mean charges of an element differed by 0.01 e in the median, and by about 0.3 e at most, in perchlorates, where our DFT code's match a calculation with all the electrons."}, "notes": ["A Bader charge is not an oxidation state: in a salt it's usually smaller, and in an alloy it also counts how the atoms share the space.", "Our own script averages the atoms' charges, and gives any maximum of the density on a bond between two like atoms of a non-metal or metalloid to those atoms.", "Electrons between the atoms, as in an electride, count as an atom's unless the density has a maximum there.", "The values leave out spin–orbit coupling.", "The remaining notes are on the crystal's structure and ground state.", "r²SCAN can give a metal moments that are too large, or that the real one lacks, and can choose the wrong order."], "caution": "The crystal's structure or ground state is in some doubt; see the notes after the results.", "structure": {"cell": {"a": 4.336, "c": 16.912}, "sites": [["Ba", "3a", 0, 0, 0], ["Ni", "3b", 0, 0, 0.5], ["Ir", "6c", 0, 0, 0.1788]], "relaxed_in": "r²SCAN", "starting_structure": "a calculated one from the Alexandria database"}, "values": {"mean_charges_e": {"Ba": 1.31, "Ni": 0.0, "Ir": -0.66}, "mean_basin_volumes_Å3": {"Ba": 28.7, "Ni": 16.3, "Ir": 23.4}}, "ground_state": {"method": "r²SCAN", "program": "our DFT code", "energy_above_hull_meV_per_atom": 102, "magnetic_order": "antiferromagnetic", "kind_of_order_is_decided_in_this_method": false}, "notes_on_the_results": {"notes": ["The remaining notes are on the crystal's structure and ground state.", "Another structure of this formula, one from Alexandria in space group R3m, lies 37 meV per atom below the crystal.", "The magnetic order is undecided, since the lowest states are too close to rank with confidence."]}, "run_times": {"this_property": ["Our DFT code, r²SCAN single point with Bader charges (8 atoms, 1,568 k-points, spin-polarised): 44 s on 16 vCPUs (AMD EPYC)."]}}